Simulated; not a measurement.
{"formula": "C6H15Cl3N3P3", "space_group": "P-1", "property": "band gap", "method": {"name": "HSE06, without phonons or spin–orbit coupling, but for the values that name the coupling", "program": "dft", "known_error": "In our tests on crystals of molecules or rare-gas atoms, HSE06's gap was 2 to 4.6 eV narrower than our G₀W₀'s and 3.8 narrower than one measured band gap, though 0.3 above one edge of absorption."}, "notes": ["Coordinates of k are in the reciprocal axes of the conventional cell."], "values": {"band_gap_eV": 4.18, "gap_type": "direct", "valence_top_at": "zone-boundary point k = (0.5, 0.5, 0)", "conduction_bottom_at": "zone-boundary point k = (0.5, 0.5, 0)", "least_direct_gap_eV": 4.18, "band_gap_with_spin_orbit_eV": 4.18}, "structure": {"cell": {"a": 5.517, "b": 10.19, "c": 12.242, "alpha": 89, "beta": 81.53, "gamma": 79.09}, "sites": [["C", "2i", 0.0057, 0.1248, 0.3292], ["C", "2i", 0.2327, 0.015, 0.3322], ["C", "2i", 0.2672, 0.5018, 0.3607], ["C", "2i", 0.3218, 0.7299, 0.9746], ["C", "2i", 0.428, 0.2424, 0.0792], ["C", "2i", 0.4684, 0.5726, 0.6372], ["H", "2i", 0.0181, 0.8454, 0.7553], ["H", "2i", 0.0294, 0.2122, 0.3739], ["H", "2i", 0.1649, 0.9066, 0.6316], ["H", "2i", 0.1517, 0.4388, 0.3293], ["H", "2i", 0.1669, 0.7986, 0.9458], ["H", "2i", 0.1763, 0.5323, 0.4443], ["H", "2i", 0.2619, 0.9925, 0.4175], ["H", "2i", 0.301, 0.629, 0.9538], ["H", "2i", 0.2755, 0.3135, 0.0518], ["H", "2i", 0.3566, 0.506, 0.6088], ["H", "2i", 0.4024, 0.0455, 0.2907], ["H", "2i", 0.3791, 0.6091, 0.7194], ["H", "2i", 0.4143, 0.2515, 0.1689], ["H", "2i", 0.4067, 0.1415, 0.06], ["H", "2i", 0.4698, 0.6575, 0.5816], ["P", "2i", 0.1789, 0.7647, 0.3719], ["P", "2i", 0.2017, 0.9001, 0.1428], ["P", "2i", 0.2755, 0.5912, 0.1569], ["N", "2i", 0.2136, 0.8865, 0.2801], ["N", "2i", 0.2568, 0.6253, 0.2929], ["N", "2i", 0.2893, 0.7401, 0.0979], ["Cl", "2i", 0.1038, 0.4311, 0.8522], ["Cl", "2i", 0.1926, 0.0675, 0.8647], ["Cl", "2i", 0.2279, 0.2172, 0.5895]], "relaxed_in": "r²SCAN+rVV10", "starting_structure": "a measured one from the Crystallography Open Database"}, "ground_state": {"method": "r²SCAN+rVV10", "program": "dft", "energy_above_hull_meV_per_atom": 174, "band_gap_eV": 3.38, "magnetic_order": "none"}, "notes_on_the_results": {"notes": ["Spin–orbit coupling doesn't change the gap in r²SCAN on this structure, and so is taken not to change HSE06's.", "The remaining notes are on the crystal's structure and ground state.", "Its volume ends 6% smaller than in the measured structure from which it began. The calculation leaves out thermal and zero-point expansion."]}, "run_times": {"this_property": ["HSE06 single point with band energies (60 atoms, 12 k-points, bands at 4 k-points): 43 s on 32 vCPUs (Intel Xeon).", "r²SCAN single point, 2 runs (60 atoms): 19 s (16 k-points) and 32 s (72 k-points) on 16 vCPUs (Intel Xeon).", "r²SCAN single point with band energies, 2 runs (60 atoms, 16 k-points): 11 s (bands at 31 k-points) and 20 s (bands at 79 k-points) on 16 vCPUs (AMD EPYC).", "r²SCAN+SOC single point with band energies (60 atoms, 16 k-points, with a search for the band edges over many further k-points): 1.9 min on 16 vCPUs (Intel Xeon).", "Together these used 75 vCPU-minutes.", "Of these, the runs added for a study of the band edges with spin–orbit coupling (methods run: r²SCAN, r²SCAN+SOC) used 52 vCPU-minutes.", "A calculation may also rest on runs that weren't added for it."]}}